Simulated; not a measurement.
{"formula": "Rb3WCl2F6", "space_group": "P-3m1", "property": "magnetic ground state among collinear orders", "method": {"name": "r²SCAN+U (U = 3 eV on W)", "program": "dft", "known_error": "On oxides and halides with a U in our tests, it told rightly whether a magnet has a net moment or is an antiferromagnet in 158 of 184, missed measured ordered moments by 0.3 μB on average, and gave an order to 10 of 11 that really have none. Its competing phases and elements may have used any of our builds. Put on one zero, their energies agreed within 0.13 meV per atom in nine of ten, but about one magnetic run in fifty ended in another state."}, "notes": ["The moments are spins alone, and a site's is that within a sphere whose radius is about 0.4 of its atom's shortest bond. That holds only a third to three quarters of a 4d or 5d ion's spin.", "The values with spin–orbit coupling rest on a further run, with no atom moved and the spins started along c. All the others leave it out.", "The gap in r²SCAN+U may be too narrow, but a U on Mo or W can also open a gap in a crystal that is really a metal.", "The magnetic orders were compared without spin–orbit coupling, which is strong on W, and can change which is lowest.", "A U can give moments to a compound with one d electron that really has none, as it does the metal SrVO₃, and VO₂, whose ions really pair."], "caution": "Some of these results are doubtful; see the notes after them.", "values": {"magnetic_order": "antiferromagnetic", "kind_of_order_is_decided_in_this_method": true, "net_moment_μB_per_formula_unit": 0.0, "site_moments_μB": {"W": [0.45, -0.45]}, "with_spin_orbit": {"sizes_of_spin_moments_μB": {"W": 0.41}}, "without_it_on_the_same_k_points": {"sizes_of_spin_moments_μB": {"W": 0.45}}, "list_of_orders": [{"order": "the ground state's order (spins opposed in all of the W–W pairs at 4.44 Å and 2/3 at 8.33 Å)", "energy_meV_per_magnetic_atom": -0.6}, {"order": "spins opposed in all of the W–W pairs at 4.44 Å and none at 8.33 Å", "energy_meV_per_magnetic_atom": -0.6}, {"order": "parallel spins", "energy_meV_per_magnetic_atom": 0}, {"order": "spins opposed in none of the W–W pairs at 4.44 Å and 2/3 at 8.33 Å", "energy_meV_per_magnetic_atom": 0.0}]}, "structure": {"cell": {"a": 8.333, "c": 4.442}, "sites": [["Rb", "3e", 0.5, 0, 0], ["W", "1b", 0, 0, 0.5], ["Cl", "2d", "1/3", "2/3", 0.4871], ["F", "6i", 0.1114, 0.8886, 0.73]], "relaxed_in": "r²SCAN+U (U = 3 eV on W)", "starting_structure": "a calculated one from the Alexandria database"}, "ground_state": {"method": "r²SCAN+U", "program": "dft", "energy_above_hull_meV_per_atom": 26}, "notes_on_the_results": {"notes": ["By their coarse meshes of k-points, the list's energies can be several meV off.", "The lowest orders that were compared lie within 1 meV per magnetic atom of each other, so in this method the crystal would order only below about 10 K, if at all, unless other pairs of spins couple more strongly.", "The crystal's relaxation began in space group C2/m with 12 atoms in the primitive cell, and ended within 0.03 Å of the higher symmetry of space group P-3m1.", "Spins are opposed in all of the W–W pairs at 4.44 Å. The spins form alternating (011) layers, 3.8 Å apart.", "This is the lowest state found from nine collinear starts. The list's distances and energies, per W, are from rougher runs with fewer k-points, on the structure relaxed from parallel spins. With the two compared states relaxed and with the full k-points, this state lies 0.6 meV per W below parallel spins. The list leaves out the state without moments, which lies at +882.", "The electrons with a U may settle in several states, and this is the lowest that a search found in this cell."]}}